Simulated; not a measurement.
{"formula": "Pt3Ge", "space_group": "I4/mcm", "property": "vacancy", "of": {"defect": "Pt vacancy", "charge": 0}, "method": {"name": "r²SCAN supercell, relaxed in a fixed cell", "program": "dft", "known_error": "In 25 pure metals the vacancy's energy was 0.3 eV from the measured one on average and up to 1.1 eV off; no alloy or metallic compound was checked, and of magnetic compounds only two oxides, whose O vacancies were 0.3 and 0.9 eV too high."}, "notes": ["An element's sites are numbered in the order in which the structure lists them.", "The values leave out spin–orbit coupling.", "The remaining notes are on the crystal's structure and ground state.", "A real form can lie above another if it is made at high pressure or temperature. DFT can also misrank two forms, as r²SCAN puts rutile above anatase, and hcp Co above bcc."], "caution": "The crystal's structure or ground state is in some doubt; see the notes after the results.", "structure": {"cell": {"a": 5.531, "c": 7.988}, "sites": [["Pt", "4a", 0, 0, 0.25], ["Pt", "8h", 0.1914, 0.6914, 0], ["Ge", "4b", 0, 0.5, 0.25]], "relaxed_in": "r²SCAN", "starting_structure": "a calculated one from the Materials Project"}, "values": {"formation_energy_with_its_atom_put_in_its_element_eV": null, "element_as": null, "change_of_net_moment_muB": null}, "ground_state": {"method": "r²SCAN", "program": "dft", "energy_above_hull_meV_per_atom": 13, "magnetic_order": "none"}, "notes_on_the_results": {"notes": ["Its energy isn't settled. The crystal itself has a lower form, into which the defect lets it relax. With the atom put back, the supercell of 48 atoms relaxes to 4 meV per atom under the crystal, or 0.21 eV in all. There Pt has moved furthest, by 0.18 Å, and to within 0.1 Å the space group is C2/m. In a metal, so small a gain may come from the sampling of k-points. In a supercell of 48 atoms that repeats every 9.6 Å, the calculation gave 0.48 eV for the vacancy on Pt2, against fcc Pt (space group Fm-3m). The vacancy is set against the supercell relaxed without it, which lies 0.21 eV under the undistorted crystal. A lone vacancy's energy in this crystal may be very different, so nothing here counts as a value. A learned potential (PET-OMat) gave DFT its first guess.", "The remaining notes are on the crystal's structure and ground state.", "Another structure of this formula, one built by analogy with a form of Pt₃Si, in space group C2/m, lies 11 meV per atom below the crystal.", "Spin–orbit coupling takes the ground state's density of states at the Fermi level from 0.17 to 0.20 per eV per atom."]}, "run_times": {"this_property": ["The learned potential PET-OMat, relaxations of a supercell with a vacancy (47 atoms, 2 defect positions): 34 s on 16 vCPUs (AMD EPYC).", "r²SCAN relaxation in a fixed cell, 4 runs (3×3×3 k-mesh): from 82 s (48 atoms, 5 steps) to 1.8 min (47 atoms, 7 steps) on 16 vCPUs, summing to 6.5 min.", "r²SCAN single point, 11 runs: from 50 s (47 atoms, 3×3×3 k-mesh) to 5.5 min (48 atoms, 216 k-points) on 16 vCPUs (AMD EPYC), summing to 28 min.", "r²SCAN single point, 2 runs (8 atoms): 11 s (162 k-points) and 36 s (1,296 k-points) on 4 vCPUs (AMD EPYC).", "Together these used 9.3 vCPU-hours.", "Its runs, timed or not, include those on the perfect crystal, but not any shared ones behind its element's energy."]}}